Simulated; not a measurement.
{"fragment": "CHCHCHCCHC", "formula": "C6H4", "face": "Rh(111)", "about": "Part of a network of reactions for the thermal atomic layer deposition of Rh on itself. The slab was cut from the crystal at rev-vdW-DF2's lattice (a = 3.811 Å), and is 6.6 Å thick, with its lowest 50% of atoms held. In rev-vdW-DF2's tests of this slab with Cl, CO and an adatom, a finer k-mesh than the energies' moved an energy of adsorption by up to 0.01 eV (0.6%), a wider cell (where the site was the same) by 0.04 eV (2.1%), and more held layers by 0.06 eV (3.0%), where the percentages are of those energies' mean size. The clean slab has no moment in rev-vdW-DF2, but r²SCAN+rVV10 has a magnetic state that is 3 meV an atom lower, which isn't used.", "method": "Plane-wave PAW DFT. rev-vdW-DF2 made the structures and vibrations, from starts that learned potentials proposed, and r²SCAN+rVV10, optB88-vdW and RPBE are single points on those structures. optB88-vdW is close kin to rev-vdW-DF2, so their agreement shows little, and RPBE has no dispersion, so it binds large fragments too weakly. A star marks what is adsorbed. Each fragment is alone in its cell on a clean face, where a film that grows is crowded and rough. Energies are electronic, with no zero-point energy unless they say so. The slab is Rh64, with its lowest 32 atoms held, in a cell of 1.01 nm² by 22.5 Å, with a dipole correction. Its k-mesh is 2×2 shifted for structures and 3×3 shifted for energies, which are extrapolated from a Gaussian smearing of 0.2 eV. Each energy had a search for lower electronic states. rev-vdW-DF2's also tested for a magnet, and the other methods have spin only where it found one. Free molecules and solids were relaxed in rev-vdW-DF2 too, in cells and meshes of their own, and each method has one cutoff for them and the slab. Atoms count as bonded within 1.22 times the sum of their covalent radii plus 0.1 Å, and hollows of different stacking aren't told apart. Wavenumbers are with the slab held still, so by the reduced mass the stretch of a bond to one of its atoms is too low, by up to about half where that atom is much the lighter.", "search": "The learned potential PET-MAD relaxed 112 starts, which were made by docking it at random sites. It then tried 96 changes to the lowest. Another learned potential relaxed 144 more starts. DFT relaxed 5 of the proposed structures.", "known_errors": ["Against 9 binding energies of H, O and small molecules on Ru, Rh and Ir, derived from measurements, the mean absolute error was 0.33 eV (29% of the mean size) in rev-vdW-DF2, 0.49 (43%) in r²SCAN+rVV10, 0.33 (29%) in optB88-vdW and 0.29 (25%) in RPBE. In rev-vdW-DF2, all of them were too strong. RPBE's error is mostly that of NH₃ and two alkanes, which it binds too weakly or not at all. In rev-vdW-DF2, 7 differences between them of over 0.2 eV (0.61 on average) were 25% off, and 100% had the right sign. So rev-vdW-DF2 missed our pass mark (0.2 eV and 25%, with differences under 50% off and 85% right in sign). Trends between faces are barely tested. No measured case had a halogen, a precursor or a large ligand, or was on Mo or a compound.", "A random 75 early fragments were searched again, about three times as hard and from another seed. In rev-vdW-DF2 that found a state over 0.1 eV lower (3% of a mean formation energy) in 6 of them, by at most 0.8 eV. The larger ones among them had had about 50 to 65 starts on PET-MAD, where later ones have 112."], "first_starts_that_became_something_else_on_PET-MAD": {"cyclo[CCHCCHCHCH]*": 6, "cyclo[CH(CCHC)CHCH]*": 3, "cyclo[C(CHC)CHCHCH]*": 3, "CHCCHCCHC* + H*": 2, "others": 3}, "formation_energy_eV": {"reaction": "6 CH4(g) → CHCHCHCCHC* + 10 H2(g)", "rev-vdW-DF2": 5.88, "r²SCAN+rVV10": 6.41, "optB88-vdW": 6.13, "RPBE": 8.2, "range": "2.32 eV, 35% of their mean size (0.53 eV without RPBE)", "signs": "agree"}, "in_rev-vdW-DF2": {"bonded": "C to 3 Rh (×2); C to 1 Rh (×3); C to 2 Rh", "bonds_to_the_slab_Å": {"C1–Rh(s)": [1.96, 1.97, 2.07], "C2–Rh(s)": [2.18], "C4–Rh(s)": [2.03, 2.19], "C5–Rh(s)": [2.16], "C7–Rh(s)": [2.24], "C9–Rh(s)": [2.06, 2.07, 2.29]}, "own_bonds_Å": {"C1–C2": 1.44, "C2–C4": 1.44, "C4–C5": 1.46, "C5–C7": 1.46, "C7–C9": 1.45}, "bader_charge_e": -0.71, "bader_charges_e": {"C1": -0.33, "C2": -0.05, "C4": -0.17, "C5": -0.07, "C7": -0.05, "C9": -0.29}, "work_function_eV": {"clean": 5.43, "with_it": 4.59}, "d_band_centre_of_the_bonded_atoms_when_clean_eV": -1.77, "largest_move_of_a_slab_atom_Å": 0.23, "wavenumbers_cm-1": "151 231 293 326 342 408 436 457 477 504 524 568 675 707 779 819 856 946 988 1059 1096 1108 1171 1265 1310 1337 2788 3011 3019 3041", "poses_and_their_eV_above_it_on_the_structures_mesh": [["C to 3 Rh (×2); C to 1 Rh (×3); C to 2 Rh", 0.0], ["C to 3 Rh (×3); C to 1 Rh (×3)", 0.0], ["C to 3 Rh; C to 1 Rh (×3); C to 2 Rh (×2)", 0.22], ["C to 3 Rh; C to 1 Rh (×3); C to 2 Rh (×2)", 0.52]], "structure_Å": "C1 0.00 0.00 1.25; C2 -1.11 -0.35 2.11; H3 -1.02 -1.06 2.94; C4 -2.38 0.14 1.66; C5 -3.72 -0.23 2.11; H6 -3.87 -1.05 2.83; C7 -4.61 0.92 2.14; H8 -5.44 0.95 2.87; C9 -4.07 2.13 1.55; H10 -4.13 3.08 2.13; Rh(s) -1.38 -0.94 0.03; Rh(s) 1.37 -0.88 0.14; Rh(s) 0.03 1.55 0.06; Rh(s) -2.63 1.54 0.21; Rh(s) -4.09 -0.91 0.09; Rh(s) -5.42 1.46 0.12; Rh(s) -4.05 3.83 0.02"}, "run_times": ["a search for a fragment's poses with the learned potential PET-MAD (74 atoms): 554 s on 16 vCPUs (Intel Xeon).", "relaxations with a learned potential, and not DFT (74 atoms): 20 s on one shared H100.", "rev-vdW-DF2 relaxation of a slab, 6 runs (64 to 74 atoms): 27 to 470 s each on 16 vCPUs (AMD EPYC, Intel Xeon).", "rev-vdW-DF2 single point on a slab, with a search for lower electronic states, 4 runs (64 to 74 atoms): 21 to 334 s each on 16 vCPUs (AMD EPYC).", "r²SCAN+rVV10 single point on a slab, with a search for lower electronic states, 2 runs (64 to 74 atoms): 103 to 131 s each on 16 vCPUs (AMD EPYC).", "optB88-vdW single point on a slab, with a search for lower electronic states, 2 runs (64 to 74 atoms): 43 to 53 s each on 16 vCPUs (AMD EPYC).", "RPBE single point on a slab, with a search for lower electronic states, 2 runs (64 to 74 atoms): 26 to 36 s each on 16 vCPUs (AMD EPYC).", "rev-vdW-DF2 force constants of an adsorbate by finite differences in the DFT code, 2 runs (74 atoms): 392 to 405 s each on 16 vCPUs (AMD EPYC)."]}